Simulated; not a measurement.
{"formula": "KOH", "space_group": "P2_1/c", "property": "spin–orbit splittings at the band edges", "method": {"name": "r²SCAN with spin–orbit coupling", "program": "dft", "known_error": "In our tests on 11 semiconductors with no atom heavier than tellurium, r²SCAN's split-off energies were typically 5% under the measured ones (in Carrier and Wei, arXiv:cond-mat/0403409), while its gaps are usually too narrow, and its spin splittings have had only one test against measurement (Sakano et al., arXiv:1205.3005)."}, "notes": ["The bands, and so the gap, were made self-consistent with spin–orbit coupling, with no atom moved.", "The crystal has an inversion, which with time reversal keeps every level twofold, so no band's spins are split.", "Coordinates of k are in the reciprocal axes of the conventional cell.", "The remaining notes are on the crystal's structure and ground state.", "The gap in r²SCAN is typically 20 to 30% too narrow, by our tests."], "values": {"r²SCAN_gap_without_the_coupling_eV": 4.56, "r²SCAN_gap_with_the_coupling_eV": 4.56, "valence_top_at": "zone-boundary point k = (0.5, 0, 0)", "conduction_bottom_at": "Γ", "valence_spin_splitting_meV": 0, "valence_spin_splitting_coefficient_α_eV_Å": 0, "conduction_spin_splitting_meV": 0, "conduction_spin_splitting_coefficient_α_eV_Å": 0}, "structure": {"cell": {"a": 5.607, "b": 3.966, "c": 7.843, "beta": 110.81}, "sites": [["K", "4e", 0.2202, 0.2486, 0.4307], ["O", "4e", 0.2889, 0.7309, 0.1992], ["H", "4e", 0.4319, 0.6128, 0.733]], "relaxed_in": "r²SCAN", "starting_structure": "a measured one, of the deuterated compound, from the Crystallography Open Database"}, "ground_state": {"method": "r²SCAN", "program": "dft", "energy_above_hull_meV_per_atom": 0, "magnetic_order": "none"}, "notes_on_the_results": {"notes": ["Without the coupling, neither edge is a threefold level that lies clear of the other bands, so no split-off energy is given."]}, "run_times": {"this_property": ["r²SCAN+SOC single point with band energies (12 atoms, 60 k-points, with a search for the band edges over many further k-points): 6 s on 16 vCPUs (AMD EPYC)."]}}